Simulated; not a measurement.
{"formula": "Mg2PdPt", "space_group": "I4/mmm", "property": "Bader charges", "method": {"name": "r²SCAN, with Bader's analysis of the density", "program": "our DFT code", "known_error": "In our tests on over 100 crystals, our DFT code's and VASP's mean charges of an element differed by 0.01 e in the median, and by about 0.3 e at most, in perchlorates, where our DFT code's match a calculation with all the electrons."}, "notes": ["A Bader charge is not an oxidation state: in a salt it's usually smaller, and in an alloy it also counts how the atoms share the space.", "Our own script averages the atoms' charges, and gives any maximum of the density on a bond between two like atoms of a non-metal or metalloid to those atoms.", "Electrons between the atoms, as in an electride, count as an atom's unless the density has a maximum there.", "The values leave out spin–orbit coupling."], "values": {"mean_charges_e": {"Mg": 1.6, "Pd": -1.2, "Pt": -2.01}, "mean_basin_volumes_Å3": {"Mg": 5.3, "Pd": 23.1, "Pt": 28.5}}, "structure": {"cell": {"a": 4.274, "c": 6.806}, "sites": [["Mg", "4d", 0, 0.5, 0.25], ["Pd", "2a", 0, 0, 0], ["Pt", "2b", 0, 0, 0.5]], "relaxed_in": "r²SCAN", "starting_structure": "a calculated one from the Open Quantum Materials Database"}, "ground_state": {"method": "r²SCAN", "program": "our DFT code", "energy_above_hull_meV_per_atom": 0, "magnetic_order": "none"}, "run_times": {"this_property": ["Our DFT code, r²SCAN single point with Bader charges (4 atoms, 3,456 k-points): 14 s on 4 vCPUs (AMD EPYC)."]}}